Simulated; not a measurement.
{"formula": "Y6P2SeS3", "space_group": "C2/m", "property": "electric field gradients and quadrupole couplings", "method": {"name": "r²SCAN", "program": "dft", "known_error": "In our tests on 74 crystals, 83 quadrupole couplings of various elements lay typically 10% from the measured ones, and within 25% four times in five, though small ones can be far off."}, "notes": ["The gradients are for atoms at rest. Vzz is the tensor's principal value of largest size. A coupling is the size of eQVzz/h, for the isotope's tabulated quadrupole moment Q (Stone, IAEA, INDC(NDS)-0833, 2021). A site's number counts its element's sites in the structure's order."], "caution": "Some of these results are doubtful; see the notes after them.", "values": {"sites": {"Y1": {"Vzz_1e21_V_per_m2": 0.72, "asymmetry": 0.42}, "Y2": {"Vzz_1e21_V_per_m2": 2.9, "asymmetry": 0.22}, "Y3": {"Vzz_1e21_V_per_m2": -2.42, "asymmetry": 0.05}, "P": {"Vzz_1e21_V_per_m2": 0.46, "asymmetry": 0.48}, "Se": {"Vzz_1e21_V_per_m2": 1.15, "asymmetry": 0.07}, "S1": {"Vzz_1e21_V_per_m2": 1.02, "asymmetry": 0.51, "Vzz_axis": "at 77° to its shortest bond (to Y)", "isotope": "33S", "quadrupole_coupling_size_MHz": 1.72, "highest_NQR_line_MHz": 0.894}, "S2": {"Vzz_1e21_V_per_m2": -0.85, "asymmetry": 0.2, "Vzz_axis": "at 42° to its shortest bond (to Y)", "isotope": "33S", "quadrupole_coupling_size_MHz": 1.43, "highest_NQR_line_MHz": 0.719}}}, "structure": {"cell": {"a": 17.312, "b": 3.969, "c": 7.964, "beta": 102.99}, "sites": [["Y", "4i", 0.1696, 0, 0.5786], ["Y", "4i", 0.1716, 0, 0.0957], ["Y", "4i", 0.4961, 0, 0.7353], ["P", "4i", 0.3337, 0, 0.6671], ["Se", "2a", 0, 0, 0], ["S", "2c", 0, 0, 0.5], ["S", "4i", 0.3362, 0, 0.1654]], "relaxed_in": "r²SCAN", "starting_structure": "a calculated one from the Alexandria database"}, "ground_state": {"method": "r²SCAN", "program": "dft", "energy_above_hull_meV_per_atom": 11, "magnetic_order": "none"}, "notes_on_the_results": {"notes": ["At S1, a coarser mesh of k-points changes the gradient by 8%.", "At S2, a coarser mesh of k-points changes the gradient by 6%.", "By Löwdin's projections, S1's p orbital along the axis of Vzz holds 1.58 electrons, and the two across it 1.58 each on average; S2's p orbital along the axis of Vzz holds 1.60 electrons, and the two across it 1.60 each on average. These counts move charge from anions to cations, so they compare only between sites with like neighbours, and to about 0.03 electron. In our tests an imbalance of under 0.2 electron followed the gradient poorly.", "At Y1, Y2, Y3, P and Se, a coarser mesh of k-points may change the gradient by up to a quarter, or by 0.04 × 10²¹ V/m² where it is small."]}, "run_times": {"this_property": ["r²SCAN single point with electric field gradients, 2 runs (12 atoms): 7 s (405 k-points) and 23 s (756 k-points) on 16 vCPUs (AMD EPYC).", "r²SCAN single point (12 atoms, 405 k-points): 15 s on 16 vCPUs (AMD EPYC).", "Together these used 12 vCPU-minutes."]}}